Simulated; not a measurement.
{"formula": "C11H14N2O6S", "space_group": "P2_1", "property": "Bader charges", "method": {"name": "r²SCAN+rVV10, with Bader's analysis of the density", "program": "our DFT code", "known_error": "In our tests on over 100 crystals, our DFT code's and VASP's mean charges of an element differed by 0.01 e in the median, and by about 0.3 e at most, in perchlorates, where our DFT code's match a calculation with all the electrons."}, "notes": ["Sites are numbered by element in the order of the structure's list, and are given only where an element's atoms differ by 0.05 e or more.", "A Bader charge is not an oxidation state: in a salt it's usually smaller, and in an alloy it also counts how the atoms share the space.", "Our own script averages the atoms' charges, and gives any maximum of the density on a bond between two like atoms of a non-metal or metalloid to those atoms.", "The remaining notes are on the crystal's structure and ground state.", "In a crystal of molecules, the gap in r²SCAN+rVV10 was typically 35 to 45% narrower than by G₀W₀ in our tests."], "structure": {"cell": {"a": 7.04, "b": 8.991, "c": 10.821, "beta": 107.37}, "sites": [["C", "2a", 0.004, 0, 0.4471], ["C", "2a", 0.0227, 0.6102, 0.9247], ["C", "2a", 0.0543, 0.391, 0.6488], ["C", "2a", 0.0791, 0.7809, 0.3403], ["C", "2a", 0.1814, 0.4888, 0.9524], ["C", "2a", 0.1943, 0.9973, 0.5318], ["C", "2a", 0.2713, 0.7787, 0.4243], ["C", "2a", 0.3028, 0.4925, 0.097], ["C", "2a", 0.3299, 0.888, 0.5202], ["C", "2a", 0.3478, 0.2829, 0.3994], ["C", "2a", 0.468, 0.3797, 0.1193], ["H", "2a", 0.0316, 0.6955, 0.2668], ["H", "2a", 0.1009, 0.5845, 0.5441], ["H", "2a", 0.1056, 0.3813, 0.9324], ["H", "2a", 0.2347, 0.1555, 0.0584], ["H", "2a", 0.2052, 0.462, 0.1544], ["H", "2a", 0.2113, 0.3085, 0.3235], ["H", "2a", 0.2422, 0.0792, 0.6083], ["H", "2a", 0.2356, 0.8573, 0.8511], ["H", "2a", 0.3203, 0.2839, 0.4933], ["H", "2a", 0.3217, 0.0405, 0.8487], ["H", "2a", 0.3637, 0.6035, 0.1241], ["H", "2a", 0.373, 0.6925, 0.4144], ["H", "2a", 0.3835, 0.6034, 0.8698], ["H", "2a", 0.4032, 0.1745, 0.3803], ["O", "2a", 0.0351, 0.7249, 0.8676], ["O", "2a", 0.1242, 0.0783, 0.0284], ["O", "2a", 0.3344, 0.2433, 0.805], ["O", "2a", 0.4299, 0.4547, 0.687], ["O", "2a", 0.4304, 0.2433, 0.1089], ["O", "2a", 0.4867, 0.3976, 0.3948], ["N", "2a", 0.3094, 0.5049, 0.8712], ["N", "2a", 0.3484, 0.9299, 0.8556], ["S", "2a", 0.2988, 0.3927, 0.7531]], "relaxed_in": "r²SCAN+rVV10", "starting_structure": "a measured one from the Crystallography Open Database"}, "values": {"mean_charges_e": {"C": 0.4, "H": 0.21, "O": -1.29, "N": -1.41, "S": 3.22}, "charges_of_unlike_sites_e": {"C1": -0.01, "C2": 1.7, "C3": -0.22, "C4": -0.02, "C5": 0.42, "C6": -0.01, "C7": 0.0, "C8": 0.0, "C9": 0.56, "C10": 0.42, "C11": 1.56, "H1": 0.07, "H2": 0.09, "H3": 0.07, "H4": 0.67, "H5": 0.07, "H6": 0.07, "H7": 0.08, "H8": 0.5, "H9": 0.05, "H10": 0.5, "H11": 0.07, "H12": 0.09, "H13": 0.53, "H14": 0.07, "O1": -1.26, "O2": -1.24, "O3": -1.41, "O4": -1.38, "O5": -1.26, "O6": -1.16, "N1": -1.5, "N2": -1.33}, "mean_basin_volumes_Å3": {"C": 9.0, "H": 5.2, "O": 17.2, "N": 14.9, "S": 5.5}}, "ground_state": {"method": "r²SCAN+rVV10", "program": "our DFT code", "energy_above_hull_meV_per_atom": 210, "magnetic_order": "none"}, "notes_on_the_results": {"notes": ["The basins leave out 5% of the cell, where the density is under 0.001 electrons per bohr³."]}, "run_times": {"this_property": ["Our DFT code, r²SCAN+rVV10 single point with Bader charges (68 atoms, 72 k-points): 33 s on 16 vCPUs (AMD EPYC)."]}}